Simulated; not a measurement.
{"formula": "HfTi12Sn3", "space_group": "Pmmm", "property": "Bader charges", "method": {"name": "r²SCAN, with Bader's analysis of the density", "program": "our DFT code", "known_error": "In our tests on over 100 crystals, our DFT code's and VASP's mean charges of an element differed by 0.01 e in the median, and by about 0.3 e at most, in perchlorates, where our DFT code's match a calculation with all the electrons."}, "notes": ["Sites are numbered by element in the order of the structure's list, and are given only where an element's atoms differ by 0.05 e or more.", "A Bader charge is not an oxidation state: in a salt it's usually smaller, and in an alloy it also counts how the atoms share the space.", "Our own script averages the atoms' charges, and gives any maximum of the density on a bond between two like atoms of a non-metal or metalloid to those atoms.", "Electrons between the atoms, as in an electride, count as an atom's unless the density has a maximum there.", "The values leave out spin–orbit coupling.", "The remaining notes are on the crystal's structure and ground state.", "r²SCAN can give a metal moments that are too large, or that the real one lacks, and can choose the wrong order."], "caution": "The crystal's structure or ground state is in some doubt; see the notes after the results.", "values": {"mean_charges_e": {"Hf": -0.74, "Ti": 0.51, "Sn": -1.8}, "charges_of_unlike_sites_e": {"Ti1": 0.39, "Ti2": 0.62, "Ti3": 0.49, "Ti4": 0.57, "Ti5": 0.5}, "mean_basin_volumes_Å3": {"Hf": 24.8, "Ti": 15.1, "Sn": 29.0}}, "structure": {"cell": {"a": 5.258, "b": 5.297, "c": 10.517}, "sites": [["Hf", "1a", 0, 0, 0], ["Ti", "2k", 0.249, 0.5, 0], ["Ti", "2l", 0.2528, 0.5, 0.5], ["Ti", "2s", 0.5, 0, 0.1313], ["Ti", "2s", 0.5, 0, 0.3788], ["Ti", "4u", 0, 0.252, 0.2473], ["Sn", "1c", 0, 0, 0.5], ["Sn", "2t", 0.5, 0.5, 0.2524]], "relaxed_in": "r²SCAN", "starting_structure": "a calculated one from the Alexandria database"}, "ground_state": {"method": "r²SCAN", "program": "our DFT code", "energy_above_hull_meV_per_atom": 49, "magnetic_order": "antiferromagnetic", "kind_of_order_is_decided_in_this_method": false}, "notes_on_the_results": {"notes": ["The remaining notes are on the crystal's structure and ground state.", "The magnetic order is undecided, since the lowest states are too close to rank with confidence.", "In its magnetic order, a distortion shifts atoms by up to 0.02 Å, which is averaged out in the structure that is given."]}, "run_times": {"this_property": ["Our DFT code, r²SCAN single point with Bader charges (32 atoms, 160 k-points, spin-polarised): 5.3 min on 16 vCPUs (Intel Xeon)."]}}